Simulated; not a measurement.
{"formula": "Y2AuS", "space_group": "Cmcm", "property": "Bader charges", "method": {"name": "r²SCAN, with Bader's analysis of the density", "program": "our DFT code", "known_error": "In our tests on over 100 crystals, our DFT code's and VASP's mean charges of an element differed by 0.01 e in the median, and by about 0.3 e at most, in perchlorates, where our DFT code's match a calculation with all the electrons."}, "notes": ["A Bader charge is not an oxidation state: in a salt it's usually smaller, and in an alloy it also counts how the atoms share the space.", "Our own script averages the atoms' charges, and gives any maximum of the density on a bond between two like atoms of a non-metal or metalloid to those atoms.", "Electrons between the atoms, as in an electride, count as an atom's unless the density has a maximum there.", "The values leave out spin–orbit coupling."], "values": {"mean_charges_e": {"Y": 1.76, "Au": -1.83, "S": -1.69}, "mean_basin_volumes_Å3": {"Y": 15.8, "Au": 31.4, "S": 28.3}}, "structure": {"cell": {"a": 3.923, "b": 22.583, "c": 4.119}, "sites": [["Y", "4c", 0, 0.0707, 0.25], ["Y", "4c", 0, 0.3142, 0.25], ["Au", "4c", 0, 0.4538, 0.25], ["S", "4c", 0, 0.1928, 0.25]], "relaxed_in": "r²SCAN", "starting_structure": "a calculated one from the Alexandria database"}, "ground_state": {"method": "r²SCAN", "program": "our DFT code", "energy_above_hull_meV_per_atom": 5, "magnetic_order": "none"}, "run_times": {"this_property": ["Our DFT code, r²SCAN single point with Bader charges (8 atoms, 560 k-points): 22 s on 4 vCPUs (AMD EPYC)."]}}